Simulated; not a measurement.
{"formula": "BaCuSi2P3", "space_group": "P2_1/m", "property": "relaxed structure and formation energy", "method": {"name": "r²SCAN", "program": "dft", "known_error": "On compounds other than oxides and halides in our tests, it missed measured formation enthalpies by 0.06 eV per atom and volumes by 1.6% on average. Its competing phases and elements may have used any of our builds. Put on one zero, their energies agreed within 0.13 meV per atom in nine of ten, but about one magnetic run in fifty ended in another state."}, "notes": ["A learned potential took the relaxation's first steps, and DFT finished it. No distortion of lower symmetry was looked for, except any that an order of spins or orbitals brings, so the crystal may be unstable against one.", "The hull is built from a list of measured and predicted phases of these elements, in the same method. Most of those were relaxed by a learned potential and then loosely by DFT, which in a few left the potential's cell as it was.", "In our tests the cohesive energies of 22 transition metals missed by 0.4 eV per atom on average, and a compound carries its elements' errors in proportion.", "A label such as P1 counts that element's sites, in the structure's order.", "Our list of phases has no other structure of this formula, so none was compared."], "structure": {"cell": {"a": 4.56, "b": 10.198, "c": 6.97, "beta": 109.24}, "sites": [["Ba", "2e", 0.2207, 0.25, 0.0088], ["Cu", "2e", 0.4138, 0.25, 0.5973], ["Si", "4f", 0.231, 0.559, 0.5274], ["P", "2e", 0.9147, 0.25, 0.3685], ["P", "4f", 0.3785, 0.5539, 0.2467]], "relaxed_in": "r²SCAN", "before_relaxation": {"source": "a calculated one from the Open Quantum Materials Database", "space_group": "P2_1/m", "cell": {"a": 4.562, "b": 10.22, "c": 6.928, "beta": 109.19}, "sites": [["Ba", "2e", 0.2198, 0.25, 0.0062], ["Cu", "2e", 0.4227, 0.25, 0.5914], ["Si", "4f", 0.2318, 0.559, 0.5273], ["P", "2e", 0.915, 0.25, 0.3659], ["P", "4f", 0.3765, 0.5527, 0.2423]]}}, "values": {"formation_energy_eV_per_atom": -0.584, "energy_above_hull_meV_per_atom": 8, "cohesive_energy_eV_per_atom": 4.22, "band_gap_eV": 0.77, "gap_is_direct": false, "least_direct_gap_eV": 1.34, "density_g_per_cm3": 3.8, "volume_Å3_per_atom": 21.86, "magnetic_order": "none", "dimensions_of_bonding": 3, "is_polar": false, "nearest_neighbours_Å": {"Si–P": 2.25, "Cu–P": 2.31, "Ba–P": 3.25}, "neighbours": {"Ba": "8 P at 3.25 to 3.56 Å and 1 Cu at 3.27 Å [1 more P at 4.21 Å]", "Cu": "3 P (1 at 2.31 and 2 at 2.32 Å) and 2 Si at 2.85 Å [CuP₃ trigonal plane]", "Si": "3 P (1 at 2.25, 1 at 2.26 and 1 at 2.27 Å), 1 Si at 2.35 Å and 1 Cu at 2.85 Å [SiP₃, with angles of 102, 118 and 120°]", "P1": "2 Si at 2.25 Å, 1 Cu at 2.31 Å and 2 Ba at 3.25 and 3.33 Å", "P2": "2 Si at 2.26 and 2.27 Å, 1 Cu at 2.32 Å and 3 Ba (1 at 3.38, 1 at 3.48 and 1 at 3.56 Å)"}, "shortest_distances_of_other_pairs_Å": {"Ba–Si": 3.89}, "lowest_mixture_of_other_formulas": [{"formula": "BaSiP2", "space_group": "C2/c", "share_of_atoms": 0.476, "formation_energy_eV_per_atom": -0.882, "structure_is_from": "Alexandria"}, {"formula": "CuSi2P3", "space_group": "Cc", "share_of_atoms": 0.286, "formation_energy_eV_per_atom": -0.275, "structure_is_from": "Alexandria"}, {"formula": "Cu4Si", "space_group": "P2_13", "share_of_atoms": 0.119, "formation_energy_eV_per_atom": -0.081, "structure_is_from": "our own calculations"}, {"formula": "BaSi2P2", "space_group": "P4_2mc", "share_of_atoms": 0.119, "formation_energy_eV_per_atom": -0.709, "structure_is_by_analogy": true}], "energy_above_that_mixture_meV_per_atom": 8}, "notes_on_the_results": {"notes": ["Through its 8 P, Ba shares faces with 2 Ba, edges with 4 Ba, 2 Cu and 2 Si, and corners with 4 Cu and 12 Si. Through its 3 P, Cu shares edges with 2 Ba, and corners with 4 Ba and 6 Si. Through its 3 P, Si shares edges with 1 Ba and 1 Si, and corners with 6 Ba, 3 Cu and 1 Si (Si–P–Si 120°).", "The formation energy is relative to bcc Ba, fcc Cu, diamond Si and black P (measured enthalpies usually start from red P or else from white P, which lies higher).", "The relaxed crystal is itself among the listed phases, one from OQMD.", "No moments survive from a start with parallel spins.", "The band gap is indirect, from the zone-boundary point k = (0.5, 0, 0) to the zone-boundary point k = (0, 0, 0.5). The least direct gap lies at the zone-boundary point k = (0, 0, 0.5). Here k is in the reciprocal axes of the conventional cell.", "At its size, the gap in r²SCAN is typically 20 to 40% too narrow, by our tests, and can be under half the real one."]}, "run_times": {"relaxation_and_ground_state": ["r²SCAN single point (14 atoms, 40 k-points, spin-polarised): 17 s on 4 vCPUs (AMD EPYC).", "r²SCAN single point, 2 runs (14 atoms): 7 s (144 k-points) and 10 s (160 k-points) on 16 vCPUs (AMD EPYC).", "r²SCAN relaxation (14 atoms, 60 k-points, 6 steps): 11 s on 16 vCPUs (AMD EPYC).", "r²SCAN single point with band energies (14 atoms, 90 k-points, bands at 128 k-points): 16 s on 16 vCPUs (AMD EPYC).", "r²SCAN single point with band energies (14 atoms, 90 k-points, bands at 10 k-points): 16 s on 4 vCPUs (AMD EPYC).", "Together these used 14 vCPU-minutes."]}}